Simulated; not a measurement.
{"formula": "Mg8AuGa2", "space_group": "C2/m", "property": "optical response and colour of a metal", "method": {"name": "r²SCAN", "program": "dft", "known_error": "In our tests on 21 metals, its reflectance near 633 nm missed the measured one by 4 percentage points in the median, but by 19 to 28 in copper, TiN and AuAl₂, and in an earlier test by 38 in VN."}, "notes": ["The spectrum is that of independent particles, without local fields or spin–orbit coupling. The free electrons' damping isn't calculated, but taken as 0.1 eV. The transitions between bands are smeared by 0.1 eV, and their lifetimes, which would smooth peaks and dips, are left out.", "A reflectance is a flat surface's at normal incidence, and the colour is that of its mirror reflection in daylight. They and ε are means over polarisations. The film is free-standing and has that mean ε, and the sunlight is AM1.5G. The sphere is far smaller than the wavelength, and a value for a range is a mean over photon energy.", "The lowest plasmon is taken as the first energy at which ε₁ rises through zero with an ε₂ under 2, or under 5 if that zero is sharp. The strongest peak of energy loss can lie far higher. Over 8 eV ε₁ often grazes zero, so the plasmon can be many eV wide, and another zero could have counted. Its energy hasn't been tested against measurement."], "values": {"unscreened_plasma_energy_of_free_electrons_eV": 5.27, "least_unscreened_plasma_energy_over_polarisations_eV": 5.08, "polarisation_of_plasmon_and_onset": "none, as they are those of the mean ε", "lowest_plasmon_eV": 11.84, "interband_onset_eV": null, "reflectance_percent": {"450 nm": 77, "550 nm": 76, "633 nm": 73, "650 nm": 73}, "permittivity_at_633_nm": {"ε1": -20, "ε2": 33}, "interband_ε2": {"0.5 eV": 71, "0.75 eV": 42, "1 eV": 40, "1.25 eV": 52, "1.5 eV": 51, "2 eV": 31, "3 eV": 9.5, "5 eV": 1.8}, "plasmonic_quality_−ε1/ε2_at_633_nm": 0.62, "colour_CIELAB": {"L*": 90, "a*": -1, "b*": -1, "C*": 1}, "sunlight_absorbed_by_an_opaque_piece_percent": 26, "daylight_through_a_10_nm_film_percent": 13, "width_of_hyperbolic_range_eV": 0.0, "absorption_of_a_small_sphere_in_water_um2_per_um3": {"400 to 700 nm": 8.5, "700 to 1350 nm": 2.8}, "mean_interband_ε2_from_800_to_2500_nm": 49}, "structure": {"cell": {"a": 15.675, "b": 4.567, "c": 6.715, "beta": 113.22}, "sites": [["Mg", "4i", 0.0969, 0, 0.4422], ["Mg", "4i", 0.165, 0, 0.9354], ["Mg", "4i", 0.3095, 0, 0.7246], ["Mg", "4i", 0.4771, 0, 0.2145], ["Au", "2a", 0, 0, 0], ["Ga", "4i", 0.3215, 0, 0.3223]], "relaxed_in": "r²SCAN", "starting_structure": "a calculated one from the Alexandria database"}, "ground_state": {"method": "r²SCAN", "program": "dft", "energy_above_hull_meV_per_atom": 35, "magnetic_order": "none"}, "notes_on_the_results": {"notes": ["The free electrons' plasma energy is 5.27 eV (5.6 at 7° from a, 5.1 nearly perpendicular to the ab plane and 5.1 along b). The mean ε₁ first rises through zero at 1.09 eV, but with an ε₂ of 46 that is too damped to count as a plasmon. The lowest zero that is sharp, or has little loss, is the plasmon at 11.84 eV.", "Up to 8 eV, the mean ε₂ of the transitions between bands has a local peak of 54 at 1.4 eV. It is already over 1 at 0.3 eV, the lowest energy that is looked at, so no onset is given. A clear window, in which it stays under 1 just above the plasmon, is looked for only where the plasmon lies under 5 eV.", "At 633 nm, depending on the polarisation, the reflectance runs from 72 to 76%, a contrast of 4 points.", "The absorption of a small sphere of it in water has no strong, clear peak between 0.5 and 5 eV, but rises to 185 μm² per μm³ by 5 eV. The sphere's plasmon needs ε₁ near −3.5 and a small ε₂.", "From 1.05 eV to 1.48 eV, ε₁ is negative for one polarisation and positive for another. But to count as hyperbolic it has to be larger in size than ε₂ in both, and no such range is 0.05 eV wide. Within that stretch it comes nearest at 1.26 eV, where ε is −16 + 56i at 8° from a and 13 + 47i along b."]}, "run_times": {"this_property": ["r²SCAN single point with independent-particle optics (11 atoms, 300 k-points, 129 bands, k·p interpolation between the k-points): 49 s on 16 vCPUs (AMD EPYC)."]}}